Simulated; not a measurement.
{"formula": "H2Te2O3F4", "space_group": "Fdd2", "property": "relaxed structure and formation energy", "method": {"name": "r²SCAN+rVV10", "program": "our DFT code", "known_error": "On molecular and organic crystals with hydrogen in our tests, none with a Hubbard U, it put 14 formation energies 0.1 eV per atom below their measured enthalpies, and made volumes 5% too small, on average. Its competing phases and elements may have used any of our builds. Put on one zero, their energies agreed within 0.13 meV per atom in nine of ten, but about one magnetic run in fifty ended in another state."}, "notes": ["The values with spin–orbit coupling rest on a further run, with no atom moved. All the others leave it out. In our tests on six compounds, our DFT code and VASP differed by 0.01 eV per atom on average in the coupling's effect on the formation energy.", "The hull is built from a list of measured and predicted phases of these elements, in the same method. Most of those were relaxed by a learned potential and then loosely by DFT, which in a few left the potential's cell as it was.", "The cohesive energy is relative to free atoms, and not to free molecules.", "A label such as O1 counts that element's sites, in the structure's order.", "Our list of phases has no other structure of this formula, so none was compared.", "In a crystal of molecules, the gap in r²SCAN+rVV10 was typically 35 to 45% narrower than by G₀W₀ in our tests.", "With spin–orbit coupling a gap in r²SCAN+rVV10 is usually too narrow, so it needn't be nearer the real one than the gap without."], "values": {"formation_energy_eV_per_atom": -1.662, "energy_above_hull_meV_per_atom": 0, "cohesive_energy_eV_per_atom": 3.64, "band_gap_eV": 5.18, "gap_is_direct": true, "least_direct_gap_eV": 5.18, "density_g_per_cm3": 4.53, "volume_Å3_per_atom": 12.69, "magnetic_order": "none", "formation_energy_with_spin_orbit_eV_per_atom": -1.651, "band_gap_with_spin_orbit_eV": 5.06, "least_direct_gap_with_spin_orbit_eV": 5.06, "dimensions_of_bonding": 0, "is_polar": true, "nearest_neighbours_Å": {"H–O": 0.99, "H–F": 1.61, "Te–O": 1.9, "Te–F": 1.96}, "neighbours": {"H": "1 O at 0.99 Å, facing 1 F at 1.61 Å (O–H···F 174°)", "Te": "2 O at 1.90 and 1.93 Å and 2 F at 1.96 and 2.04 Å", "O1": "2 Te at 1.93 Å (118° apart)", "O2": "1 H at 0.99 Å and 1 Te at 1.90 Å", "F1": "1 H at 1.61 Å (bonded to another atom) and 1 Te at 2.04 Å", "F2": "1 Te at 1.96 Å"}, "lowest_mixture_of_other_formulas": [{"formula": "TeOF2", "space_group": "P2_1", "share_of_atoms": 0.485, "formation_energy_eV_per_atom": -1.866, "structure_is_from": "the Materials Project"}, {"formula": "(H3O)F", "space_group": "Pnma", "share_of_atoms": 0.303, "formation_energy_eV_per_atom": -1.363, "structure_is_from": "the Materials Project"}, {"formula": "Te2O3F2", "space_group": "P-1", "share_of_atoms": 0.212, "formation_energy_eV_per_atom": -1.567, "structure_is_from": "the Materials Project"}], "energy_above_that_mixture_meV_per_atom": -12}, "measured": ["Measured at an unlisted temperature: a = 11.623 Å, b = 20.902 Å and c = 4.759 Å (Jumas et al., Journal of Fluorine Chemistry 8, 329, 1976; COD 1531705). The relaxed volume is 3.4% smaller. In the measured cell, the relaxed fractional coordinates put every atom but H within 0.08 Å of its measured place, and every H within 0.13 Å. A measured place of H is often rough, above all where it was found with X-rays, which hardly see H and put it too near the atom that it is bonded to.", "Measured: volume 13.17 Å³/atom (diffraction).", "Measured: volume 13.14 Å³/atom (diffraction)."], "structure": {"cell": {"a": 11.57, "b": 20.622, "c": 4.681}, "sites": [["H", "16b", 0.1233, 0.1007, 0], ["Te", "16b", 0.1101, 0.4487, 0.9611], ["O", "8a", 0, 0, 0.6737], ["O", "16b", 0.066, 0.3676, 0.1213], ["F", "16b", 0.035, 0.0692, 0.2268], ["F", "16b", 0.0469, 0.21, 0.0587]], "relaxed_in": "r²SCAN+rVV10", "before_relaxation": {"source": "a measured one from the Crystallography Open Database", "space_group": "Fdd2", "cell": {"a": 11.623, "b": 20.902, "c": 4.759}, "sites": [["H", "16b", 0.12, 0.095, 0], ["Te", "16b", 0.109, 0.4485, 0.97], ["O", "8a", 0, 0, 0.6711], ["O", "16b", 0.0678, 0.37, 0.14], ["F", "16b", 0.0307, 0.0711, 0.2349], ["F", "16b", 0.0503, 0.212, 0.055]]}}, "notes_on_the_results": {"notes": ["DFT reaches this structure both by itself and after a learned potential has taken the relaxation's first steps. No distortion of lower symmetry was looked for, except any that an order of spins or orbitals brings, so the crystal may be unstable against one.", "Through its 2 O and 2 F, Te shares a corner with 1 Te (Te–O–Te 118°).", "The strongest bonds, judged by their lengths, form separate H₂Te₂O₃F₄ groups, and the shortest contact between those is H–F at 1.61 Å. Between atoms other than H it is O–F at 2.60 Å.", "The formation energy is relative to H₂ molecules, trigonal Te, O₂ molecules and F₂ molecules.", "No moments survive from a start with parallel spins.", "The band gap is direct, at the zone-boundary point k = (0.5, 0.5, 0.5). Here k is in the reciprocal axes of the conventional cell."]}, "run_times": {"relaxation_and_ground_state": ["Our DFT code, r²SCAN+rVV10 single point, 2 runs (22 atoms, 48 k-points, spin-polarised): 9 to 10 s each on 16 vCPUs (AMD EPYC).", "Our DFT code, r²SCAN+rVV10 single point (22 atoms, 20 k-points): 10 s on 4 vCPUs (AMD EPYC).", "Our DFT code, r²SCAN+rVV10 relaxation, 3 runs (22 atoms): from 14 s (20 k-points, 6 steps) to 18 s (48 k-points, 10 steps) on 16 vCPUs (AMD EPYC), summing to 47 s.", "Our DFT code, r²SCAN+rVV10 relaxation (22 atoms, 20 k-points, 7 steps): 30 s on 4 vCPUs (AMD EPYC).", "Our DFT code, r²SCAN+rVV10 single point with band energies, 3 runs (22 atoms, 48 k-points): from 12 s (bands at 36 k-points) to 14 s (bands at 71 k-points) on 16 vCPUs (AMD EPYC), summing to 38 s.", "Our DFT code, r²SCAN+rVV10+SOC single point with band energies, 2 runs (22 atoms, 20 k-points): 13 s (bands at 12 k-points) and 22 s (with a search for the band edges over many further k-points) on 16 vCPUs (AMD EPYC).", "Together these used 40 vCPU-minutes."]}}